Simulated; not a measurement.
{"formula": "ZrSiO4", "space_group": "I4_1/amd", "property": "point defect", "of": {"defect": "interstitial Zr"}, "method": {"name": "r²SCAN supercell at one k-point, searched from several starting structures in PBEsol, corrected for its size, and set against HSE06's band edges, with the energies of the states that are stable or nearly so from a larger supercell of 252 atoms", "program": "VASP 6.6.1, with our DFT code for the band edges and the permittivity, and pydefect 0.10.1 for the correction", "known_error": "This sort of defect wasn't checked systematically, but donors' levels deeper than 0.1 eV were 0.4 eV from measured ones on average, and anion vacancies' 0.6 eV; formation energies were 0.5 eV off for Schottky and Frenkel pairs, nearly all in halides, and a like calculation of neutral oxygen vacancies was 0.8 eV off; those tests had no larger supercell."}, "notes": ["Charges from +4 to −2 were calculated, in a supercell of 96 atoms whose images lie 11.1 Å apart. There, at one mean-value k-point, away from Γ, VASP relaxed 30 defect structures with PBEsol, and then, with r²SCAN, the best at each charge that the defect held. A relaxation stops, often at its first step in the second functional, once it is predicted to gain under 4 meV more in the first or 8 meV in the second, and that gain is counted. One that runs out of steps may have up to 50 meV left. The size correction (after Kumagai and Oba) uses a static permittivity of 11.9 to 12.6 by axis.", "The remaining notes are on the crystal's structure and ground state.", "The gap in r²SCAN is typically 20 to 30% too narrow, by our tests."], "caution": "Some of these results are doubtful; see the notes after them.", "structure": {"origin_choice": 2, "cell": {"a": 6.624, "c": 5.989}, "sites": [["Zr", "4a", 0, 0.75, 0.125], ["Si", "4b", 0, 0.25, 0.375], ["O", "16h", 0, 0.066, 0.1959]], "relaxed_in": "r²SCAN", "starting_structure": "a measured one from the Crystallography Open Database"}, "values": {"host_band_gap_eV": 6.45, "stable_charges": [4, 3, 2, 1, 0, -1, -2], "transition_levels": [{"charges": "+4/+3", "above_valence_band_eV": 2.77, "below_conduction_band_eV": 3.67}, {"charges": "+3/+2", "above_valence_band_eV": 3.67, "below_conduction_band_eV": 2.77}, {"charges": "+2/+1", "above_valence_band_eV": 4.65, "below_conduction_band_eV": 1.79}, {"charges": "+1/0", "above_valence_band_eV": 5.2, "below_conduction_band_eV": 1.25}, {"charges": "0/-1", "above_valence_band_eV": 5.82, "below_conduction_band_eV": 0.63}, {"charges": "-1/-2", "above_valence_band_eV": 6.42, "below_conduction_band_eV": 0.02}], "formation_energy_with_fermi_level_at_valence_band_top_eV": {"+4": -8.38, "+3": -5.61, "+2": -1.93, "+1": 2.72, "0": 7.91, "-1": 13.73, "-2": 20.16}, "formation_energy_with_fermi_level_in_mid_gap_eV": 4.06, "growth_for_these_energies": {"favours_the_defect": "most", "chemical_potentials_from_elements_at_0_K_eV": {"Zr": -1.94}, "in_equilibrium_with": ["solid ZrO₂ from the Materials Project", "solid ZrSi from the Materials Project"]}, "opposite_growth": {"chemical_potentials_from_elements_at_0_K_eV": {"Zr": -9.27}, "in_equilibrium_with": ["O₂ gas at 1000 K and 1 bar", "solid SiO₂ from the Materials Project"], "adds_to_formation_energy_eV": 7.33}, "unpaired_electrons": {"+4": 0, "+3": 1, "+2": 0, "+1": 1, "0": 0, "-1": 1, "-2": 0}, "capture_of_a_carrier": {"charge_before": 2, "captures": "hole", "zero_phonon_line_eV": 3.67, "relaxation_energy_eV": 0.78, "mean_phonon_energy_meV": 72, "huang_rhys_factor": 10.7, "classical_barrier_to_nonradiative_capture_eV": 2.7, "emission_peak_if_radiative_eV": 2.9, "emission_width_at_300_K_eV": 0.59}}, "ground_state": {"method": "r²SCAN", "program": "our DFT code", "energy_above_hull_meV_per_atom": 0, "magnetic_order": "none"}, "notes_on_the_results": {"notes": ["Aligned by the mean electrostatic potential, HSE06's valence-band top lies 0.81 eV below r²SCAN's, and its conduction-band bottom 0.40 eV above r²SCAN's, whose gap is 5.23 eV with the supercell's settings. Unless it is said below, a deep level stays put while those edges move, so its depth changes by that edge's shift.", "With r²SCAN, VASP also relaxed the states that are stable or nearly so in a larger supercell, of 252 atoms whose images lie 14.5 Å apart, and corrected them likewise. That changed their energies by −0.10 eV at +4, −0.08 eV at +3, −0.03 eV at +2, −0.04 eV at +1, +0.02 eV at 0, −0.02 eV at −1 and +0.03 eV at −2. The results include those changes, while the structures, the relaxation that follows a capture and any other state's energy are the first cell's. Counting from the valence-band top, the first cell alone gave (+4/+3) at 2.75 eV; (+3/+2) at 3.62 eV; (+2/+1) at 4.66 eV; (+1/0) at 5.14 eV; (0/−1) at 5.85 eV; (−1/−2) at 6.37 eV.", "At a charge of +4, it has 5 O at 1.88 to 2.15 Å, and one Si atom has moved 1.3 Å away from it. At a charge of +3, with one unpaired electron and 81% of the atoms' spin on two Zr, it has 6 O at 2.04 to 2.31 Å. At a charge of +2, it has 7 O at 2.10 to 2.50 Å. At a charge of +1, with one unpaired electron and 69% of the atoms' spin on two Zr, it has 7 O at 2.14 to 2.61 Å. At a charge of 0, it has 6 O at 2.24 Å and 2 Si at 2.62 Å.", "From its element at 0 K, whatever else that would form, it costs 1.94 eV less.", "At a charge of +2 the defect can capture a hole from the valence-band top, which frees 3.67 eV. The atoms then move, by 2.0 amu^½ Å in mass-weighted distance, and give 0.78 eV to phonons, so the emission peaks at 2.90 eV. Of that relaxation, 0.31 eV is the correction for the cell's size, mostly for the ions' polarisation beyond it. The motion and its forces are only those within the cell. By the forces that set off that motion, the phonons' mean energy is 72 meV, and so the Huang–Rhys factor is 11. That makes the band 0.56 eV wide at half its height in the cold, and 0.59 eV at 300 K. The two states' parabolas cross 2.7 eV up, which is the classical barrier to capture without light. Any error in HSE06's gap passes into these energies. Stiff modes rule the phonons' mean energy, so the Huang–Rhys factor is a lower bound. The hole is taken from its band's edge, though by this method it first traps itself in this crystal, by 0.32 eV, which would lower the zero-phonon line by as much. In our tests in GaN, this method's emission peaks were 0.15 to 0.9 eV too low.", "Where Zr has a partly filled d or f shell, its levels are less sure, since r²SCAN misplaces such a shell. That near the conduction-band bottom, and at so high a charge, (−1/−2) may not lie in the gap at all, given the error of the correction for the cell's size.", "O₂ is taken as no richer than at 1000 K and 1 bar, and all else is at 0 K. With the Fermi level less than 2.09 eV above the valence-band top its energy is below zero, so it would form until it had pushed the Fermi level back.", "The size correction reaches 3.1 eV in the first supercell, so the energy at a charge of +4 and +3 is less sure. The level (−1/−2) lies inside r²SCAN's own conduction band, and would leave the gap if it moved with that edge to HSE06's. By this method, the last electron at a charge of −1 and −2 is bound hardly more deeply, if at all, than one that traps itself in the perfect crystal, which gains 0.57 eV with its self-interaction avoided. So it may belong or pass to the host, and those charges may not be stable. Its structure at a charge of −1 and −2 isn't described here, and may differ by bonds that are broken or made. Each charge's spin was chosen in PBEsol, at a k-point that splits degenerate levels, so a higher one may be the true one. Only its likeliest places were calculated, so a lower one may have been missed. Only the nearest neighbours are listed, so longer bonds may be left out. HSE06 often makes so wide a gap too narrow, by a few tenths of an eV or, in the widest, by over 2 eV, so levels may lie further from one edge or both than is given, and one just inside the true gap may be missed. The edges' error also passes into the formation energies of charged states, and of those with a shallow or localised carrier."]}, "run_times": {"this_property": ["Our DFT code, r²SCAN single point (12 atoms, 4×4×4 k-mesh): 5 s on 4 vCPUs (AMD EPYC).", "Our DFT code, HSE06 single point with band energies (12 atoms, 45 k-points, bands at 5 k-points): 21 s on 16 vCPUs (AMD EPYC).", "Our DFT code, r²SCAN single point with band energies (12 atoms, 192 k-points, bands at 4 k-points): 8 s on 4 vCPUs (AMD EPYC).", "Our DFT code, r²SCAN DFPT Γ-point phonons, permittivity and Born charges with their ground state (12 atoms, 4×4×4 k-mesh, further k-points of its own for the field's response): 8 s on 16 vCPUs (AMD EPYC).", "pydefect, finite-size charge corrections, 39 runs: 2 to 3 s each on 4 vCPUs, summing to 83 s.", "Its runs, timed or not, include those on the perfect crystal, and any on an element, but not those behind its hull of competing phases."]}}